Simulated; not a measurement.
{"reaction": "RuF2 → RuF + F", "what": "Loss of F from ruthenium difluoride as a radical, in the gas", "about": "Each species is calculated as one uncharged molecule in vacuum, in its lowest form found, whatever its form in a real solid, liquid or vapour. Molecules are chosen to fill series, and some have never been made.", "series": ["Loss of F from MF2 as a radical, in the gas", "Loss of X from RuX2 as a radical, in the gas", "Loss of F from RuFₙ as a radical, in the gas"], "method": {"program": "The DFT code, in Gaussian basis sets, with all electrons and scalar relativity (X2C).", "structures": "Shapes, conformers and spins were searched with the learned potential OrbMol-v2. The lowest few of each spin were then relaxed in PBE0-D3(BJ), which also gave the harmonic vibrations. That used x2c-TZVPPall on C and H, and the energies' basis on other atoms.", "energies": "Single points on those structures, each with a search for lower electronic states, in x2c-TZVPPall (quadruple zeta from K on) with added diffuse functions, and with no counterpoise correction. Open shells are unrestricted, and so is a singlet where that lowers it. Each species has the spin that is lowest in ωB97M-V, which is the main method. ωB97M(2) is a double hybrid. Its second-order term can fail badly for a partly filled d shell, above all in the first row.", "CCSD(T)": "On restricted Hartree–Fock orbitals, in x2c-TZVPPall, plus MP2's change on going to x2c-QZVPPall with added diffuse functions. Hf to Hg instead have cc-pwCVTZ-PP and cc-pwCVQZ-PP, with core potentials. The valence is correlated, with any shells just under it, and the rest is frozen. It isn't extrapolated to a complete basis.", "thermal_terms": "An ideal gas at 1 bar, of rigid rotors with PBE0-D3(BJ)'s unscaled harmonic vibrations. The entropy of modes under about 100 cm⁻¹ is damped by Grimme's formula. Only one conformer counts, so entropies and free energies of floppy molecules are rough. All the methods share these terms, and the spin–orbit shift.", "charges_and_bond_orders": "Intrinsic charges and spin populations come from the DFT code's own form of intrinsic atomic orbitals, and bond orders are Wiberg–Mayer indices in similar orbitals.", "spin_orbit_coupling": "Its shift is that of self-consistent two-component PBE0, in a triple-zeta basis with spin–orbit core potentials on heavy atoms. A light degenerate radical has its first-order lowering instead, and a free F, Cl or Br atom has its hydride's shift plus that lowering (an atom's from the DFT code's built-in PBE atom)."}, "check_against_measurements": "This reaction counts as unchecked, as the check had too few cases like it. On 30 measured transition metals' bond enthalpies (nearly all to F, Cl or methyl, and none of them to Zr or Hf), ωB97M-V is off by a mean of 18 kJ/mol (4.8%), and passes the marks that were set beforehand.", "check_of_the_search": "Of 139 random reactions that were searched again, with 2.5 times the effort and other random starts, 0 of 263 species and 2 of 32 saddles came out over 4 kJ/mol lower. The largest fall in a barrier was 41 kJ/mol (13%). The reaction enthalpies moved by a mean of 0.1 kJ/mol (0.04%). That leaves out 1 whose repeat hadn't ended.", "doubts": ["RuF has a degenerate ground state, whose spin–orbit lowering (about 17 kJ/mol to first order) is treated only roughly, and may be missed in part or wholly. Every method shares that error.", "Some of these results are doubtful; see the notes after them."], "products_less_reactants": {"enthalpy_at_298_K_kJ_per_mol": {"ωB97M-V": 501.8, "PBE0-D3(BJ)": 512.8, "r²SCAN-D4": 540.1, "ωB97M(2)": 516.7, "CCSD(T)": 527.8}, "agreement": "The 5 values agree on its sign. They span 38 kJ/mol, or 8% of ωB97M-V's.", "its_parts_kJ_per_mol": {"ωB97M-V electronic energy": 508.4, "spin–orbit shift": -2.8, "PBE0-D3(BJ) zero-point energy": -6.1, "heating to 298 K": 2.3}, "PBE0-D3(BJ)_entropy_at_298_K_J_per_mol_K": 129, "ωB97M-V_Gibbs_energy_at_1_bar_kJ_per_mol": {"298 K": 463, "500 K": 437, "700 K": 411}, "D3(BJ)_dispersion's_part_of_PBE0's_value_kJ_per_mol": 1.3}, "the_broken_bond_in_PBE0-D3(BJ)": {"ligand": "F", "distances_Å": {"Ru–F": 1.87}, "bond_order": 0.67, "relaxed_force_constant_N_per_m": 394, "ligand's_intrinsic_charge_e": -0.59, "ligand's_Bader_charge_e": -0.66, "electronic_energy_to_part_the_unrelaxed_fragments_kJ_per_mol": 521, "their_relaxation_afterwards_kJ_per_mol": {"the rest": -1, "the ligand": 0}}, "ceilings_on_the_rate": {"method": "A rough ceiling, as no path was searched: the equilibrium constant, times the rate at which the two products would rejoin if every collision of hard spheres 5 Å across did so, and at most kT/h. A barrier to rejoining, a change of spin or the need to line up makes the real rate lower, perhaps by powers of ten. It's the forward rate alone, in the high-pressure limit, so a small molecule at a reactor's pressure can be far slower, and a surface far faster. The rates aren't checked against measurements, and an error of 10 kJ/mol changes one 8-fold at 300 °C. The methods share their entropies, whose error can be tenfold too, and isn't in the spread.", "200 °C": {"log10_of_the_rate_per_s": {"ωB97M-V": -38.6, "PBE0-D3(BJ)": -39.8, "r²SCAN-D4": -42.9, "ωB97M(2)": -40.3, "CCSD(T)": -41.5}, "spread_across_methods_in_powers_of_ten": 4.2, "in_ωB97M-V": {"set_by": "the products' parting", "ΔH_kJ_per_mol": 502, "log10_of_the_prefactor_of_exp(−ΔH/RT)_per_s": 16.7}}, "300 °C": {"log10_of_the_rate_per_s": {"ωB97M-V": -29.0, "PBE0-D3(BJ)": -30.0, "r²SCAN-D4": -32.5, "ωB97M(2)": -30.4, "CCSD(T)": -31.4}, "spread_across_methods_in_powers_of_ten": 3.5, "in_ωB97M-V": {"set_by": "the products' parting", "ΔH_kJ_per_mol": 501, "log10_of_the_prefactor_of_exp(−ΔH/RT)_per_s": 16.7}}, "400 °C": {"log10_of_the_rate_per_s": {"ωB97M-V": -22.2, "PBE0-D3(BJ)": -23.1, "r²SCAN-D4": -25.2, "ωB97M(2)": -23.4, "CCSD(T)": -24.2}, "spread_across_methods_in_powers_of_ten": 3.0, "in_ωB97M-V": {"set_by": "the products' parting", "ΔH_kJ_per_mol": 501, "log10_of_the_prefactor_of_exp(−ΔH/RT)_per_s": 16.7}}}, "species": [{"species": "RuF2", "name": "ruthenium difluoride", "formula": "F2Ru", "spin": "quintet", "⟨S²⟩_in_ωB97M-V": 6.007, "spins_tried": ["singlet", "triplet", "quintet"], "electronic_energies_of_other_low_spins_over_this_one_kJ_per_mol": {"broken-symmetry triplet (a mixture of spins, with ⟨S²⟩ = 2.52 in ωB97M-V)": {"ωB97M-V": 53.8, "PBE0-D3(BJ)": 63.1, "r²SCAN-D4": 63.2, "ωB97M(2)": 64.3}}, "starts_relaxed": {"by the learned potential": 26, "by DFT, until clearly higher": 9}, "in_PBE0-D3(BJ)": {"bonds_to_the_centre": [{"ligand": "F", "count": 2, "distances_Å": {"Ru–F": 1.87}, "bond_order": 0.67, "relaxed_force_constant_N_per_m": 394, "ligand's_intrinsic_charge_e": -0.59}], "angles_degrees": {"F–Ru–F": [180]}, "centre's_charge_e": {"intrinsic": 1.19, "Bader": 1.31}, "centre's_intrinsic_spin_population": 3.65, "dipole_moment_D": 0.0, "highest_filled_level_eV": -7.98, "orbital_gap_eV": 4.25, "zero_point_energy_kJ_per_mol": 9.3, "entropy_at_298_K_J_per_mol_K": 269, "strongest_harmonic_infrared_bands_[cm⁻¹,km/mol]": [[137, 34], [679, 265]], "atoms_Å": "Ru 0.000 0.000 0.000; F -1.536 0.461 0.962; F 1.536 -0.461 -0.962"}}, {"species": "RuF", "name": "ruthenium monofluoride", "formula": "FRu", "spin": "quartet", "⟨S²⟩_in_ωB97M-V": 3.756, "spins_tried": ["doublet", "quartet", "sextet"], "electronic_energies_of_other_low_spins_over_this_one_kJ_per_mol": {"sextet": {"ωB97M-V": 54.6, "PBE0-D3(BJ)": 28.4, "r²SCAN-D4": 16.1, "ωB97M(2)": 25.6}, "broken-symmetry doublet (a mixture of spins, with ⟨S²⟩ = 1.69 in ωB97M-V)": {"ωB97M-V": 57.1, "PBE0-D3(BJ)": 59.4, "r²SCAN-D4": 55.8, "ωB97M(2)": 59.9}}, "starts_relaxed": {"by the learned potential": 30, "by DFT, until clearly higher": 3}, "in_PBE0-D3(BJ)": {"bonds_to_the_centre": [{"ligand": "F", "count": 1, "distances_Å": {"Ru–F": 1.903}, "bond_order": 0.7, "relaxed_force_constant_N_per_m": 284, "ligand's_intrinsic_charge_e": -0.62}], "centre's_charge_e": {"intrinsic": 0.62, "Bader": 0.67}, "centre's_intrinsic_spin_population": 2.91, "dipole_moment_D": 4.41, "highest_filled_level_eV": -5.81, "orbital_gap_eV": 3.05, "zero_point_energy_kJ_per_mol": 3.3, "entropy_at_298_K_J_per_mol_K": 240, "strongest_harmonic_infrared_bands_[cm⁻¹,km/mol]": [[549, 111]], "atoms_Å": "Ru 0.000 0.000 0.000; F 0.128 0.550 1.817"}}, {"species": "F", "name": "fluorine atom", "formula": "F", "smiles": "[F]", "spin": "doublet", "⟨S²⟩_in_ωB97M-V": 0.752}], "notes_on_the_results": {"doubts": ["ωB97M-V's reaction energy is 26 kJ/mol below CCSD(T)'s 534 (both electronic), so the main value is unsure.", "RuF2 has a degenerate ground state, whose spin–orbit lowering (about 12 kJ/mol to first order) is treated only roughly, and may be missed in part or wholly. Every method shares that error."]}, "run_times": ["search over shapes, conformers and spins, with the learned potential OrbMol-v2, 2 runs (2 to 3 atoms): 9 to 15 s each on 4 vCPUs (AMD EPYC).", "PBE0-D3(BJ) relaxations and vibrations, in the DFT code, 3 runs (1 to 3 atoms): 4 to 903 s each on 4 vCPUs (AMD EPYC).", "single points in four functionals, with PBE0's charges and bond orders, in the DFT code, 6 runs (1 to 3 atoms): 3 to 95 s each on 4 vCPUs (AMD EPYC).", "PBE0 single points without and with spin–orbit coupling, in the DFT code, 3 runs (2 to 3 atoms): 3 to 20 s each on 4 vCPUs (AMD EPYC).", "CCSD(T) in a triple-zeta basis, and MP2 in a quadruple-zeta one, in the DFT code, 3 runs (1 to 3 atoms): 4 to 66 s each on 4 vCPUs (AMD EPYC).", "PBE0-D3(BJ) single points of the two unrelaxed fragments, in the DFT code (2 atoms): 8 s on 4 vCPUs (AMD EPYC)."]}